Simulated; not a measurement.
{"material": "amorphous As₁₆Se₈₄", "nominal_atomic_percent": {"As": 16.0, "Se": 84.0}, "how_its_cells_were_made": "A learned potential (a NEP) cooled 6 melts of about 100 atoms (starting temperature 1200 K) at 0.7 K/ps, under 0.3 GPa, and another, PET-MAD, annealed them. VASP, in r²SCAN+rVV10 without spin, then relaxed each glass's atoms and volume at 0 K. The melts were cooled under a load, which was chosen to bring six trial glasses near their measured densities. So fast a quench leaves more disorder than a real glass has, and the composition may really crystallise or unmix.", "cell": "Number 3 of 6. One cell's values scatter about the glass's.", "atoms_in_the_cell": {"As": 16, "Se": 84}, "structure": {"method": "A learned potential's quench, last relaxed in r²SCAN+rVV10 by our DFT code.", "cubic_cell_side_angstrom": 14.476, "positions_angstrom": {"As": [[7.18, 13.71, 11.13], [10.03, 0.34, 9.01], [6.49, 5.71, 14.4], [7.64, 6.39, 10.88], [9.45, 8.57, 9.03], [3.55, 5.42, 12.86], [13.18, 4.29, 6.28], [4.27, 2.7, 5.19], [11.88, 5.46, 1.88], [0.5, 13.73, 5.11], [2.08, 9.42, 8.74], [1.58, 13.41, 11.4], [5.62, 5.79, 8.26], [3.17, 9.82, 5.53], [8.38, 9.64, 6.04], [1.63, 14.04, 0.72]], "Se": [[0.73, 5.31, 3.08], [1.91, 6.52, 14.25], [1.37, 0.66, 13.05], [5.04, 2.13, 12.96], [3.98, 4.45, 3.53], [12.56, 8.88, 2.09], [1.32, 11.74, 0.01], [11.48, 2.79, 7.12], [3.62, 3.51, 14.36], [3.98, 10.41, 7.68], [10.54, 9.94, 1.73], [0.38, 1.08, 6.65], [9.04, 12.64, 3.25], [10.59, 4.11, 0.35], [13.88, 7.79, 7.53], [0.44, 9.11, 11.69], [0.48, 12.16, 6.93], [7.79, 5.02, 8.92], [7.03, 1.42, 4.51], [14.39, 5.2, 12.19], [2.06, 8.91, 2.4], [11.79, 13.48, 7.99], [2.82, 11.03, 1.74], [2.72, 9.42, 11.05], [7.21, 8.47, 1.79], [0.19, 2.86, 5.03], [8.47, 14.35, 0.0], [2.75, 7.41, 5.76], [13.75, 10.75, 10.48], [1.29, 0.64, 9.76], [10.61, 4.65, 10.53], [2.62, 7.09, 8.1], [3.78, 14.44, 7.57], [6.78, 10.6, 0.9], [4.3, 3.57, 8.64], [6.57, 1.27, 10.1], [1.99, 4.72, 11.14], [9.19, 1.4, 3.65], [13.76, 12.71, 11.78], [6.42, 10.22, 4.76], [7.44, 9.67, 8.25], [11.1, 6.09, 12.44], [8.37, 7.23, 0.13], [8.31, 7.21, 5.72], [7.13, 12.49, 4.61], [6.34, 14.03, 0.92], [9.7, 9.47, 11.26], [11.63, 8.15, 11.44], [5.95, 13.67, 7.31], [11.3, 0.99, 11.03], [11.04, 9.99, 7.87], [10.96, 12.11, 4.54], [7.06, 4.53, 12.36], [7.06, 3.87, 1.37], [9.67, 3.98, 6.21], [14.0, 0.24, 1.72], [3.5, 7.38, 1.37], [10.91, 1.84, 0.98], [13.19, 6.15, 9.11], [3.85, 0.96, 9.8], [14.42, 4.3, 8.34], [2.76, 3.63, 6.9], [4.76, 14.39, 13.67], [7.22, 1.15, 6.88], [9.53, 12.44, 13.49], [3.04, 1.31, 3.63], [9.8, 3.7, 3.91], [12.76, 7.19, 0.45], [6.17, 10.37, 11.71], [13.86, 3.98, 1.85], [2.92, 13.65, 4.61], [6.29, 4.96, 3.28], [9.76, 2.69, 11.54], [11.61, 14.05, 5.72], [6.02, 6.86, 6.03], [11.88, 8.33, 6.45], [11.23, 11.93, 0.5], [8.85, 12.82, 9.56], [12.57, 0.62, 14.33], [0.73, 10.2, 5.67], [5.04, 10.4, 13.82], [14.03, 3.56, 13.76], [5.43, 7.22, 10.15], [5.35, 12.21, 10.54]]}}, "density": {"method": "The volume that VASP's r²SCAN+rVV10 gave after the learned potential's quench.", "known_error": "It was about 4% under the measured density in 32 chalcogenide glasses and films.", "g_per_cm3": 4.29}, "thermal_conductivity": {"method": "Calculated by the harmonic theory of Allen and Feldman, in r²SCAN+rVV10 without spin, by our plane-wave PAW DFT code. That relaxed the cell's atoms again at its volume, to 0.003 eV/Å, and found its force constants by perturbation theory, at 300 eV and Γ. They were interpolated to 4×4×4 wavevectors, with the long-ranged forces of the Born charges. A mode's diffusivity sums its couplings to the others by the heat flux, and we gave that sum's delta function a Gaussian's standard deviation of 0.34 meV, which is four spacings of the lower half of the modes. The modes have Bose–Einstein statistics, and the structure is frozen at every temperature. Anharmonicity, the long free paths of sound waves, any electrons' heat and a film's interfaces are left out.", "known_error": "It usually reads low, and it failed its check on changes. For about 35 chalcogenide glasses and films at room temperature, it gave a median of about 0.75 of the measured value, and 0.6 to 1.15 for eight in ten. Most bulk selenides read about 0.7, as did Ge₂Sb₂Te₅, the best-measured film, while one laboratory's films and two Te-rich glasses mostly read high. It followed the changes among bulk Ge–Ga–Se glasses, but among like tellurides it did worse than assuming none. Other temperatures are unchecked, and many such glasses soften or crystallise below 600 K.", "at_300_k_w_per_m_k": 0.143, "along_x_y_and_z_at_300_k_w_per_m_k": [0.147, 0.158, 0.124], "by_temperature_w_per_m_k": {"100 K": 0.131, "150 K": 0.138, "200 K": 0.141, "250 K": 0.142, "300 K": 0.143, "400 K": 0.144, "500 K": 0.144, "600 K": 0.144}}, "dielectric_response": {"method": "Perturbation theory in r²SCAN+rVV10 by our DFT code, on one shifted k-point, with the ions' part from the harmonic modes at Γ. One soft mode can dominate that part in a cell.", "known_error": "These weren't checked against measurements, and defect levels in a quenched cell's gap can inflate them. In 99 chalcogenide cells the electronic constant was a median 6% above that of a method in VASP, and the static one 9%.", "electronic_dielectric_constant": 8.29, "static_dielectric_constant": 13.1, "mean_born_charges_e": {"As": 1.6, "Se": -0.3}}, "run_times": ["r²SCAN+rVV10 relaxation, perturbation theory with a field and Allen–Feldman sums in our DFT code (100 atoms): 1,295 s on 16 vCPUs (AMD EPYC)."]}